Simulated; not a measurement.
{"material": "rutile TiO₂, as a (110) film strained 25% of the way to the lattice of IrO₂", "wanted": "its permittivity, soft modes and gap, as a capacitor's dielectric", "series": ["rutile TiO₂, as a (110) film strained 25% of the way to the lattice of an electrode: the electrode changes", "rutile TiO₂, as a (hkl) film strained 25% of the way to the lattice of IrO₂: the film's plane changes", "rutile TiO₂, as a (110) film strained towards the lattice of IrO₂: the share of the misfit changes"], "method": "Plane-wave PAW DFT in VASP 6.6.1 (a patched build, r10), at 0 K and without spin, in a neutral periodic cell, Ti₈O₁₆. It has a cutoff of 600 eV, mostly the GW potentials, a correction for Pulay stress, and 16 k-points, moved a quarter of a step off Γ. The learned potential PET-MAD searched for distortions from 33 shaken starts, and PBEsol relaxed its lowest minimum. As that was polar, PBEsol also relaxed three starts with rutile's vibration at (½, ½, ¼) in place of the polar shift, of which none ended clearly lower. Since a modulated form came close, r²SCAN+rVV10 and the LDA relaxed it too, and it ended no more than 0.2 meV per formula unit lower. Each functional relaxed the atoms and the lattice itself, and went on downhill wherever a vibration at Γ was unstable, alone or with a strain, whose stiffness was taken from the learned potential. So only distortions with this cell's period were tried. The film is a bulk cell with no surfaces, which can stretch and shear out of its plane. Its strain is counted from the stress-free cell's lattice in the same functional, made tetragonal at its own volume, and is positive in tension. The electrode gives only its lattice, which is relaxed in that functional without spin. The misfit is between the two crystals' lattices, each averaged to its ideal phase's symmetry. Force constants are by central differences: along all 69 directions in PBEsol, and along the soft and polar ones (14 in r²SCAN+rVV10 and 13 in the LDA) in the others, with PBEsol's between the rest. Optical permittivities and Born charges are by perturbation theory, which VASP doesn't have for meta-GGAs. So each permittivity that is labelled r²SCAN+rVV10 has that functional's structure and forces, but PBEsol's optical part and Born charges on that structure. For fields of 1 MV/cm, the atoms are relaxed at fixed strain under the field's forces on their zero-field Born charges, with the symmetry that the field leaves. Gaps are on a finer mesh through Γ. A hybrid's is for the r²SCAN+rVV10 structure, as PBEsol's gap there plus the hybrid's change from it on a coarse mesh. The dielectric-dependent hybrid is PBE0 with its share of exact exchange set to 1 over PBEsol's mean optical permittivity there.", "definitions": "Permittivities are relative and at fixed strain, for one domain with classical ions at 0 K, and have no part from moving walls, hopping defects or carriers. a, b and c are the conventional axes of the ideal rutile structure, as this cell deforms them. Where it shears them, values along a, b and c are along the three perpendicular directions that lie nearest to them. A mean is a third of the trace. A numerical range is for every force constant being 0.1 eV/Å² stiffer or softer, and a permittivity is given as over a value where a direction that carries a dipole is too flat to resolve. The permittivity between two fields is the change in electric displacement over the change in field, each applied to the relaxed cell. An axis's soft mode is the lowest transverse vibration that gives at least a tenth of the ions' permittivity along it, or else the one that gives most. Where several give about a tenth, a slight change in the forces can change which that is. Even with no strain, a film's plane can split equal vibrations, and so their share. A negative frequency is an imaginary one. A polar distortion is one that allows a polarisation which the ions on their ideal sites wouldn't, and may be only a dopant's off-centring. Shifts are from the nearest ideal sites, less the anions' mean shift. Their polarisation has no part from the electrons, and includes that of the atoms that move around a dopant or vacancy, which isn't ferroelectricity. Space groups hold within 0.012 Å, and coordinations are Hoppe's effective ones. A cell's framework is the bonds of the cations on Ti's sites, up to 1.3 times each one's mean length. The cell counts as its phase while it keeps most of the ideal framework's bonds, gains few others, and keeps roughly its shape, so it may be tilted, distorted, or rebuilt around a dopant.", "known_errors": ["Against measurements, where the first method is judged by marks that were set beforehand. In these checks alone, a cell with any polar distortion counts as having a 1/ε of 0, since none of the measured crystals is ferroelectric.", "1/ε of rutile, anatase, SnO₂ and GeO₂ at room temperature, in r²SCAN+rVV10, PBEsol and the LDA: 7 values are off by a mean 27%, 31% and 21%, or with signs −23%, −31% and −19% (mark 20%). That misses.", "1/ε of rutile, titanates and BaZrO₃ under 50 K, in r²SCAN+rVV10, PBEsol and the LDA: 6 values are off by a mean 32%, 49% and 31%, or with signs −27%, −49% and −2.7% (mark 20%). That misses.", "1/ε between undoped oxides or their axes, in r²SCAN+rVV10, PBEsol and the LDA: 20 changes are off by 23%, 24% and 26% of their mean size (mark 50%); the sign is right in 20, 20 and 20 of 20 (mark 80%). That passes. Scored again afterwards, with each polar cell's own permittivity: 20 changes are off by 24%, 26% and 26% of their mean size; the sign is right in 20, 19 and 20 of 20.", "Anatase's soft mode under strain, with no measurement on strained rutile, in r²SCAN+rVV10, PBEsol and the LDA: 3 changes are off by 113%, 121% and 62% of their mean size (mark 50%); the sign is right in 3, 3 and 3 of 3 (mark 100%). That misses.", "SrTiO₃'s permittivity between ±1 MV/cm at room temperature, from a fit that is probably extrapolated, and which of two directions in rutile a field lowers more, in r²SCAN+rVV10, PBEsol and the LDA: 1 value is off by 39%, 54% and 17%, or with signs 39%, 54% and 17% (mark 30%); the sign is right in 1, 1 and 1 of 1 (mark 100%). That misses.", "Undoped oxides' soft modes at room temperature, in r²SCAN+rVV10, PBEsol and the LDA: 11 values are off by a mean 17%, 27% and 15%, or with signs −14%, −27% and −9% (mark 15%). That misses.", "Lattice constants from rutile to RuO₂, IrO₂ and SnO₂, in r²SCAN+rVV10, PBEsol and the LDA: 6 changes are off by 10%, 17% and 16% of their mean size (mark 20%); the sign is right in 6, 6 and 6 of 6 (mark 100%). That passes.", "Undoped oxides' lattice constants at room temperature, in r²SCAN+rVV10, PBEsol and the LDA: 12 values are off by a mean 0.2%, 0.3% and 1.2%, or with signs −0.2%, −0.3% and −1.2% (mark 0.5%). That passes.", "Undoped oxides' optical permittivity, which for the first method is PBEsol's on its structure, in r²SCAN+rVV10, PBEsol and the LDA: 7 values are off by a mean 15%, 16% and 15%, or with signs 15%, 16% and 15% (mark 10%). That misses.", "Undoped oxides' gaps, mostly optical ones, in HSE06, the dielectric-dependent hybrid, r²SCAN+rVV10, PBEsol and the LDA: 18 values are off by a mean 8%, 6%, 29%, 42% and 40%, or with signs −2.6%, 3.0%, −29%, −42% and −40% (mark 10%); 11 changes are off by 38%, 20%, 38%, 48% and 43% of their mean size (mark 50%); the sign is right in 10, 11, 10, 9 and 10 of 11 (mark 80%). That passes.", "Undoped rutile TiO₂ is much too soft here. Its permittivity in r²SCAN+rVV10 is about 270 along a and 440 along c, against a measured 90 and 167 at room temperature, and 115 and 251 at 4 K (Samara and Peercy). So it probably turns polar too readily with strain or dopants. In PBEsol even the stress-free crystal distorts, by its vibration at (½, ½, ¼), which the real one doesn't.", "A ferroelectric cell's permittivity is that of one frozen domain. So a dopant or strain that makes it more polar can lower it here, and yet raise it at room temperature, by bringing the Curie point nearer. No such permittivity has a check against measurements.", "A finer k-mesh moved a soft mode's force constant by up to 0.1 eV/Å² in rutile, anatase and SrTiO₃, which is about 3% of a permittivity of 100, and 30% of one of 1,000. Equivalent axes can differ by as much. Four cases were repeated whole on finer meshes, which moved their gaps by under 1%.", "In the first 63 repeats in Quantum ESPRESSO, with other potentials, PBEsol's 1/ε differed by a median 3%. Soft crystals differed more: KTaO₃'s permittivity was about 330 here and 2,500 there, and BaO's 109 and 75.", "The learned potential slightly favours polar forms. Of the first 135 cells that were searched again from another seed, two ended lower, by 1 and 4 meV per formula unit. "], "doubts": ["Some of these results are doubtful; see the notes after them."], "optical_permittivity_along_a_b_c": {"PBEsol": [7.39, 7.39, 8.49], "LDA": [7.61, 7.61, 8.91]}, "its_share_of_the_ions'_permittivity": {"PBEsol": [0.53, 0.53, 0.96], "LDA": [0.5, 0.5, 0.99]}, "the_cell's_lowest_and_highest_optical_vibration_per_cm": {"PBEsol": [37, 800]}, "gap_eV": {"PBEsol": 1.93, "LDA": 1.8, "HSE06": 3.38, "dielectric-dependent hybrid": 2.95}, "dielectric-dependent_hybrid's_share_of_exact_exchange": 0.125, "space_group": {"r²SCAN+rVV10": "P4_2/mnm", "PBEsol": "Cmm2, with a polar distortion", "LDA": "P4_2/mnm"}, "a_b_c_A": {"PBEsol": [4.567, 4.567, 2.993], "LDA": [4.523, 4.523, 2.974]}, "angles_deg": {"PBEsol": [90.0, 90.0, 89.9], "LDA": [90.0, 90.0, 90.0]}, "volume_per_formula_unit_A3": {"PBEsol": 31.21, "LDA": 30.42}, "polarisation_of_the_ions'_shifts_by_formal_charges_uC_per_cm2": {"PBEsol": 18.1, "LDA": 0.0}, "as_a_film": {"electrode's_a_c_A": {"PBEsol": [4.472, 3.154], "LDA": [4.44, 3.14]}, "strain_of_a_c_that_sets_the_plane_percent": {"PBEsol": [-0.66, 1.83], "LDA": [-0.61, 1.89]}, "energy_over_the_stress-free_cell_meV_per_formula_unit": {"PBEsol": 11.2, "LDA": 13.2}}, "notes_on_the_results": {"doubts": ["The cell has a polar distortion in PBEsol but not in r²SCAN+rVV10 and the LDA, so their static permittivities lie on opposite sides of a polar instability.", "In PBEsol the cell is polar, so its permittivity may be a frozen ferroelectric's, and far from that at room temperature.", "In r²SCAN+rVV10 a vibration is so flat that the space group, and the directions of any tilts or polarisation, aren't settled."]}, "run_times": ["a search with the learned potential PET-MAD, 3 runs (12 to 24 atoms): 35 to 63 s each on 16 vCPUs (AMD EPYC).", "PBEsol relaxation in VASP, 12 runs (12 to 24 atoms): 243 to 1,254 s each on 16 vCPUs (AMD EPYC, Intel Xeon).", "PBEsol forces on displaced atoms in VASP, 10 runs (24 atoms): 512 to 946 s each on 16 vCPUs (AMD EPYC, Intel Xeon).", "r²SCAN+rVV10 relaxation in VASP, 8 runs (12 to 24 atoms): 754 to 1,492 s each on 16 vCPUs (AMD EPYC, Intel Xeon).", "PBEsol permittivity and Born charges by perturbation theory in VASP, 3 runs (24 atoms): 972 to 1,226 s each on 16 vCPUs (AMD EPYC).", "r²SCAN+rVV10 forces on displaced atoms in VASP, 10 runs (24 atoms): 506 to 971 s each on 16 vCPUs (AMD EPYC, Intel Xeon).", "r²SCAN+rVV10 relaxation under constant forces in VASP, 2 runs (24 atoms): 728 to 1,425 s each on 16 vCPUs (AMD EPYC).", "r²SCAN+rVV10 levels on a fine mesh in VASP (24 atoms): 508 s on 16 vCPUs (AMD EPYC).", "PBEsol relaxation under constant forces in VASP (24 atoms): 939 s on 16 vCPUs (AMD EPYC).", "PBEsol levels on a fine mesh in VASP, 3 runs (24 atoms): 150 to 295 s each on 16 vCPUs (AMD EPYC, Intel Xeon).", "LDA relaxation in VASP, 4 runs (12 to 24 atoms): 406 to 918 s each on 16 vCPUs (AMD EPYC).", "LDA forces on displaced atoms in VASP, 2 runs (24 atoms): 286 to 690 s each on 16 vCPUs (AMD EPYC, Intel Xeon).", "LDA permittivity and Born charges by perturbation theory in VASP (24 atoms): 740 s on 16 vCPUs (AMD EPYC).", "LDA relaxation under constant forces in VASP (24 atoms): 426 s on 16 vCPUs (AMD EPYC).", "LDA levels on a fine mesh in VASP (24 atoms): 177 s on 16 vCPUs (AMD EPYC).", "HSE06 single point in VASP, 2 runs (24 atoms): 603 to 667 s each on 32 vCPUs (AMD EPYC).", "dielectric-dependent hybrid single point in VASP (24 atoms): 455 s on 32 vCPUs (AMD EPYC)."]}